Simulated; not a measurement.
{"formula": "K2TlRhCl6", "space_group": "R-3", "property": "spin–orbit splittings at the band edges", "method": {"name": "r²SCAN with spin–orbit coupling", "program": "dft", "known_error": "In our tests on 11 semiconductors with no atom heavier than tellurium, r²SCAN's split-off energies were typically 5% under the measured ones (in Carrier and Wei, arXiv:cond-mat/0403409), while its gaps are usually too narrow, and its spin splittings have had only one test against measurement (Sakano et al., arXiv:1205.3005)."}, "notes": ["The bands, and so the gap, were made self-consistent with spin–orbit coupling, with no atom moved.", "The crystal has an inversion, which with time reversal keeps every level twofold, so no band's spins are split.", "Coordinates of k are in the reciprocal axes of the conventional cell.", "The remaining notes are on the crystal's structure and ground state.", "In our tests on compounds of Rh, Ir, Pd, Pt or Au with oxygen or a halogen, the gap in r²SCAN+rVV10 was typically 30 to 50% narrower than HSE06's, which may itself be too wide."], "structure": {"cell": {"a": 7.578, "c": 16.68}, "sites": [["K", "6c", 0, 0, 0.2613], ["Tl", "3a", 0, 0, 0], ["Rh", "3b", 0, 0, 0.5], ["Cl", "18f", 0.049, 0.2763, 0.5803]], "relaxed_in": "r²SCAN+rVV10", "starting_structure": "a calculated one from the Alexandria database"}, "values": {"r²SCAN_gap_without_the_coupling_eV": 1.81, "r²SCAN_gap_with_the_coupling_eV": 1.71, "valence_top_at": "zone-boundary point k = (0, 0.5, 1)", "conduction_bottom_at": "zone-boundary point k = (0, 0, 1.5)", "valence_spin_splitting_meV": 0, "valence_spin_splitting_coefficient_α_eV_Å": 0, "conduction_spin_splitting_meV": 0, "conduction_spin_splitting_coefficient_α_eV_Å": 0}, "ground_state": {"method": "r²SCAN+rVV10", "program": "dft", "energy_above_hull_meV_per_atom": 42, "magnetic_order": "none"}, "notes_on_the_results": {"notes": ["Without the coupling, neither edge is a threefold level that lies clear of the other bands, so no split-off energy is given."]}, "run_times": {"this_property": ["r²SCAN single point, 2 runs (10 atoms): 7 s (50 k-points) and 12 s (162 k-points) on 4 vCPUs (Intel Xeon).", "r²SCAN single point with band energies, 2 runs (10 atoms, 50 k-points): 10 s (bands at 29 k-points) and 25 s (bands at 41 k-points) on 4 vCPUs (Intel Xeon).", "r²SCAN+SOC single point with band energies (10 atoms, 50 k-points, with a search for the band edges over many further k-points): 11 s on 16 vCPUs (Intel Xeon).", "Together these used 6.5 vCPU-minutes."]}}